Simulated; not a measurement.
{"formula": "CoBe12", "space_group": "I4/mmm", "property": "optical response and colour of a metal", "method": {"name": "r²SCAN", "program": "dft", "known_error": "In our tests on 21 metals, its reflectance near 633 nm missed the measured one by 4 percentage points in the median, but by 19 to 28 in copper, TiN and AuAl₂, and in an earlier test by 38 in VN."}, "notes": ["The spectrum is that of independent particles, without local fields or spin–orbit coupling. The free electrons' damping isn't calculated, but taken as 0.1 eV. The transitions between bands are smeared by 0.1 eV, and their lifetimes, which would smooth peaks and dips, are left out.", "A reflectance is a flat surface's at normal incidence, and the colour is that of its mirror reflection in daylight. They and ε are means over polarisations. The film is free-standing and has that mean ε, and the sunlight is AM1.5G. The sphere is far smaller than the wavelength, and a value for a range is a mean over photon energy. The dip is the lowest clear local minimum from 390 to 750 nm, and its place is only rough.", "The lowest plasmon is taken as the first energy at which ε₁ rises through zero with an ε₂ under 2, or under 5 if that zero is sharp. The strongest peak of energy loss can lie far higher. Over 8 eV ε₁ often grazes zero, so the plasmon can be many eV wide, and another zero could have counted. Its energy hasn't been tested against measurement.", "The remaining notes are on the crystal's structure and ground state.", "r²SCAN puts the magnetic metals Cr, Fe and Co too low in energy beside many of their compounds, so one that has been made can seem unstable, most of all where that element is among its competing phases."], "values": {"unscreened_plasma_energy_of_free_electrons_eV": 3.82, "least_unscreened_plasma_energy_over_polarisations_eV": 3.6, "polarisation_of_plasmon_and_onset": "along c", "lowest_plasmon_eV": 20.09, "interband_onset_eV": null, "reflectance_percent": {"450 nm": 50, "550 nm": 47, "633 nm": 50, "650 nm": 51}, "permittivity_at_633_nm": {"ε1": 3.7, "ε2": 19}, "dip_in_reflectance": {"wavelength_nm": 570, "reflectance_percent": 46}, "interband_ε2": {"0.5 eV": 18, "0.75 eV": 22, "1 eV": 31, "1.25 eV": 31, "1.5 eV": 25, "2 eV": 18, "3 eV": 18, "5 eV": 10}, "colour_CIELAB": {"L*": 74, "a*": 2, "b*": -3, "C*": 3}, "sunlight_absorbed_by_an_opaque_piece_percent": 47, "daylight_through_a_10_nm_film_percent": 25, "width_of_hyperbolic_range_eV": 0.0, "absorption_of_a_small_sphere_in_water_um2_per_um3": {"400 to 700 nm": 11, "700 to 1350 nm": 4.6}, "mean_interband_ε2_from_800_to_2500_nm": 26}, "structure": {"cell": {"a": 7.144, "c": 4.075}, "sites": [["Co", "2a", 0, 0, 0], ["Be", "8f", 0.25, 0.25, 0.25], ["Be", "8i", 0.3449, 0, 0], ["Be", "8j", 0.2874, 0.5, 0]], "relaxed_in": "r²SCAN", "starting_structure": "a calculated one from the Materials Project"}, "ground_state": {"method": "r²SCAN", "program": "dft", "energy_above_hull_meV_per_atom": 59, "magnetic_order": "none"}, "notes_on_the_results": {"notes": ["The free electrons' plasma energy is 3.82 eV (3.6 across c and 4.2 along c). The plasmon is given for light polarised along c, where the crystal conducts best. That polarisation's ε₁ first rises through zero at 0.77 eV, but with an ε₂ of 22 that is too damped to count as a plasmon. The lowest zero that is sharp, or has little loss, is the plasmon at 20.09 eV.", "Up to 8 eV, the mean ε₂ of the transitions between bands has a local peak of 32 at 1.1 eV. For light polarised along c, the ε₂ of the transitions between bands is already over 1 at 0.3 eV, the lowest energy that is looked at, so no onset is given. A clear window, in which it stays under 1 just above the plasmon, is looked for only where the plasmon lies under 5 eV.", "At 633 nm, depending on the polarisation, it reflects 47% across c and 55% along c, a contrast of 8 points.", "The absorption of a small sphere of it in water has no strong, clear peak between 0.5 and 5 eV, but rises to 54 μm² per μm³ by 5 eV. The sphere's plasmon needs ε₁ near −3.5 and a small ε₂.", "From 0.57 eV to 0.76 eV, ε₁ is negative for one polarisation and positive for another, and that is the widest of several such stretches. But to count as hyperbolic it has to be larger in size than ε₂ in both, and no such range is 0.05 eV wide. Within that stretch it comes nearest at 0.67 eV, where ε is 11 + 26i across c and −9.2 + 23i along c."]}, "run_times": {"this_property": ["r²SCAN single point with independent-particle optics (13 atoms, 648 k-points, 44 empty bands): 2.5 min on 4 vCPUs (AMD EPYC)."]}}